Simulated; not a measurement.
{"formula": "La4AgGa3", "space_group": "P4/mmm", "property": "plasma frequency and Fermi velocity", "method": {"name": "r²SCAN", "program": "The DFT code and BoltzTraP2 26.3.1", "known_error": "In our tests on 28 metals, its plasma frequencies missed the measured ones by 13% in the median and were mostly too high, most of all in the magnets Fe and FeSn, at 1.7 and 2.6 times the measured."}, "notes": ["BoltzTraP2 interpolated the bands from 630 irreducible k-points. The sums over the Fermi surface are at 300 K, without spin–orbit coupling. The plasma frequency is Drude's, unscreened. All electrons are taken to have one mean free path λ, which isn't calculated. Correlations that make electrons heavier are left out."], "values": {"plasma_frequency_eV": 2.68, "rms_fermi_velocity_1e5_m_per_s": 3.31, "resistivity_times_mean_free_path_1e-16_ohm_m2": 27.2, "lowest_plasma_frequency_eV": 2.51, "highest_plasma_frequency_eV": 2.98, "resistivity_times_mean_free_path_along_best_axis_1e-16_ohm_m2": 23.7, "resistivity_times_mean_free_path_along_worst_axis_1e-16_ohm_m2": 29.4}, "structure": {"cell": {"a": 5.323, "c": 7.675}, "sites": [["La", "4i", 0, 0.5, 0.2547], ["Ag", "1a", 0, 0, 0], ["Ga", "1b", 0, 0, 0.5], ["Ga", "1c", 0.5, 0.5, 0], ["Ga", "1d", 0.5, 0.5, 0.5]], "relaxed_in": "r²SCAN", "starting_structure": "a calculated one from the Alexandria database"}, "ground_state": {"method": "r²SCAN", "program": "dft", "energy_above_hull_meV_per_atom": 50, "magnetic_order": "none"}, "notes_on_the_results": {"notes": ["The plasma frequency is 2.51 eV in the ab plane and 2.98 along c, with a root mean square of 2.68. On their own k-mesh, these sums have 0.68 states per eV and atom at the Fermi level.", "The resistivity times λ is 29.4 × 10⁻¹⁶ Ω m² in the ab plane and 23.7 along c, with a harmonic mean of 27.2."]}, "run_times": {"this_property": ["r²SCAN single point with band energies, 2 runs (8 atoms, 216 k-points): 17 s (bands at 48 k-points) and 22 s (bands at 105 k-points) on 4 vCPUs (AMD EPYC).", "r²SCAN single point with band energies, 5 runs (8 atoms, 216 k-points): from 13 s (bands at 245 k-points) to 24 s (bands at 630 k-points) on 16 vCPUs (AMD EPYC), summing to 81 s.", "BoltzTraP2, band interpolation and Boltzmann transport, 4 runs (8 atoms): from 2 s (9 bands, 48 irreducible k-points) to 5 s (9 bands, 630 irreducible k-points) on 4 vCPUs (Intel Xeon), summing to 13 s.", "Together these used 25 vCPU-minutes."]}}